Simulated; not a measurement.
{"formula": "TiSbS3", "space_group": "Pnma", "property": "Bader charges", "method": {"name": "r²SCAN+rVV10, with Bader's analysis of the density", "program": "our DFT code", "known_error": "In our tests on over 100 crystals, our DFT code's and VASP's mean charges of an element differed by 0.01 e in the median, and by about 0.3 e at most, in perchlorates, where our DFT code's match a calculation with all the electrons."}, "notes": ["Sites are numbered by element in the order of the structure's list, and are given only where an element's atoms differ by 0.05 e or more.", "A Bader charge is not an oxidation state: in a salt it's usually smaller, and in an alloy it also counts how the atoms share the space.", "Our own script averages the atoms' charges, and gives any maximum of the density on a bond between two like atoms of a non-metal or metalloid to those atoms.", "Electrons between the atoms, as in an electride, count as an atom's unless the density has a maximum there.", "The values leave out spin–orbit coupling.", "The remaining notes are on the crystal's structure and ground state.", "Without a U, r²SCAN+rVV10 can turn an insulating sulfide or selenide with moments into a metal, as r²SCAN did GaV₄S₈ in our tests, though most such metals had no gap in HSE06 either.", "r²SCAN+rVV10 can give a metal moments that are too large, or that the real one lacks, and can choose the wrong order."], "caution": "The crystal's structure or ground state is in some doubt; see the notes after the results.", "structure": {"cell": {"a": 8.717, "b": 3.618, "c": 13.454}, "sites": [["Ti", "4c", 0.1349, 0.25, 0.0412], ["Sb", "4c", 0.0299, 0.25, 0.6545], ["S", "4c", 0.0112, 0.25, 0.8835], ["S", "4c", 0.1727, 0.25, 0.4905], ["S", "4c", 0.286, 0.25, 0.2049]], "relaxed_in": "r²SCAN+rVV10", "starting_structure": "a calculated one from the Alexandria database"}, "values": {"mean_charges_e": {"Ti": 1.7, "Sb": 1.27, "S": -0.99}, "charges_of_unlike_sites_e": {"S1": -1.11, "S2": -1.0, "S3": -0.85}, "mean_basin_volumes_Å3": {"Ti": 9.6, "Sb": 22.1, "S": 24.8}}, "ground_state": {"method": "r²SCAN+rVV10", "program": "our DFT code", "energy_above_hull_meV_per_atom": 33, "magnetic_order": "ferromagnetic", "kind_of_order_is_decided_in_this_method": false}, "notes_on_the_results": {"notes": ["The remaining notes are on the crystal's structure and ground state.", "The magnetic order is undecided, since the lowest states are too close to rank with confidence."]}, "run_times": {"this_property": ["Our DFT code, r²SCAN+rVV10 single point with Bader charges (20 atoms, 224 k-points, spin-polarised): 78 s on 16 vCPUs (AMD EPYC)."]}}